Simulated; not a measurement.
{"formula": "MgCl2", "space_group": "R-3m", "property": "electric field gradients and quadrupole couplings", "method": {"name": "r²SCAN+rVV10", "program": "dft", "known_error": "In our tests on 74 crystals, 83 quadrupole couplings of various elements lay typically 10% from the measured ones, and within 25% four times in five, though small ones can be far off."}, "notes": ["The gradients are for atoms at rest. Vzz is the tensor's principal value of largest size. A coupling is the size of eQVzz/h, for the isotope's tabulated quadrupole moment Q (Stone, IAEA, INDC(NDS)-0833, 2021).", "The remaining notes are on the crystal's structure and ground state.", "The gap of a halide in r²SCAN+rVV10 is typically 25 to 35% too narrow, by our tests."], "structure": {"cell": {"a": 3.624, "c": 17.513}, "sites": [["Mg", "3a", 0, 0, 0], ["Cl", "6c", 0, 0, 0.2553]], "relaxed_in": "r²SCAN+rVV10", "starting_structure": "a calculated one from the Materials Project"}, "values": {"sites": {"Mg": {"Vzz_1e21_V_per_m2": 0.25, "asymmetry": 0.0, "isotope": "25Mg", "quadrupole_coupling_size_MHz": 1.21, "highest_NQR_line_MHz": 0.363}, "Cl": {"Vzz_1e21_V_per_m2": -2.23, "asymmetry": 0.0, "Vzz_axis": "along c", "isotope": "35Cl", "quadrupole_coupling_size_MHz": 4.4, "highest_NQR_line_MHz": 2.2}}}, "ground_state": {"method": "r²SCAN+rVV10", "program": "dft", "energy_above_hull_meV_per_atom": 0, "magnetic_order": "none"}, "notes_on_the_results": {"notes": ["By Löwdin's projections, Cl's p orbital along the axis of Vzz holds 1.93 electrons, and the two across it 1.90 each on average. These counts move charge from anions to cations, so they compare only between sites with like neighbours, and to about 0.03 electron. In our tests an imbalance of under 0.2 electron followed the gradient poorly."]}, "run_times": {"this_property": ["r²SCAN+rVV10 single point with electric field gradients (3 atoms, 700 k-points): 5 s on 4 vCPUs (AMD EPYC).", "r²SCAN+rVV10 single point (3 atoms, 700 k-points): 6 s on 4 vCPUs (AMD EPYC).", "Together these used 44 vCPU-seconds."]}}